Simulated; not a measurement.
{"formula": "La5YSn3", "space_group": "P6_3/mcm", "property": "Bader charges", "method": {"name": "r²SCAN, with Bader's analysis of the density", "program": "our DFT code", "known_error": "In our tests on over 100 crystals, our DFT code's and VASP's mean charges of an element differed by 0.01 e in the median, and by about 0.3 e at most, in perchlorates, where our DFT code's match a calculation with all the electrons."}, "notes": ["Sites are numbered by element in the order of the structure's list, and are given only where an element's atoms differ by 0.05 e or more.", "A Bader charge is not an oxidation state: in a salt it's usually smaller, and in an alloy it also counts how the atoms share the space.", "Our own script averages the atoms' charges, and gives any maximum of the density on a bond between two like atoms of a non-metal or metalloid to those atoms.", "Electrons between the atoms, as in an electride, count as an atom's unless the density has a maximum there.", "The values leave out spin–orbit coupling.", "The remaining notes are on the crystal's structure and ground state.", "r²SCAN can give a metal moments that are too large, or that the real one lacks, and can choose the wrong order."], "values": {"mean_charges_e": {"La": 0.93, "Y": 1.09, "Sn": -1.92}, "charges_of_unlike_sites_e": {"La1": 0.73, "La2": 1.07}, "mean_basin_volumes_Å3": {"La": 27.5, "Y": 23.1, "Sn": 42.3}}, "structure": {"cell": {"a": 9.818, "c": 6.886}, "sites": [["La", "4d", "1/3", "2/3", 0], ["La", "6g", 0.3369, 0, 0.25], ["Y", "2b", 0, 0, 0], ["Sn", "6g", 0.6751, 0, 0.25]], "relaxed_in": "r²SCAN", "starting_structure": "a calculated one from the Alexandria database"}, "ground_state": {"method": "r²SCAN", "program": "our DFT code", "energy_above_hull_meV_per_atom": 59, "magnetic_order": "ferromagnetic"}, "run_times": {"this_property": ["Our DFT code, r²SCAN single point with Bader charges (18 atoms, 175 k-points, spin-polarised): 1.8 min on 16 vCPUs (Intel Xeon)."]}}